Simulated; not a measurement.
{"formula": "KCrAlH6", "space_group": "P-6m2", "property": "refractive index and optical absorption", "method": {"name": "r²SCAN by independent particles, moved to HSE06's gap, without excitons, local fields, phonons or spin–orbit coupling", "program": "dft", "known_error": "We have no test on magnets, and in our tests on 54 other crystals with direct gaps over 1.2 eV, it missed the refractive index measured below the gap by 3% on average."}, "notes": ["HSE06 can open a false gap in a magnetic chalcogenide, pnictide or intermetallic compound of V, Cr, Fe, Co or Ni that is really a metal, or make a real gap far too wide: in one of our tests three times the measured one.", "The onsets share the error of HSE06's gap. In our tests on 44 magnetic insulators of 3d metals, HSE06 missed the measured gap, mostly an edge of absorption, by 0.7 eV on average, and was usually too wide.", "The remaining notes are on the crystal's structure and ground state.", "r²SCAN can choose the wrong magnetic order, or give one to a crystal that really has none."], "caution": "Some of these results are doubtful; see the notes after them.", "values": {"refractive_index_at_long_wavelengths": 2.78, "electronic_permittivity": 7.71, "refractive_index_at_589_nm": 1.95, "refractive_index_at_589_nm_by_polarisation": {"across c": 2.11, "along c": 1.9}, "birefringence_at_long_wavelengths": 1.299, "birefringence_at_589_nm": 0.211, "abbe_number": null, "onset_of_direct_absorption_at_1_per_μm_eV": 1.26, "onset_above_band_gap_eV": 0.0, "onset_of_direct_absorption_at_10_per_μm_eV": 1.26, "direct_absorption_at_589_nm_per_μm": 26, "efficiency_of_an_ideal_solar_cell_0.5_μm_thick_by_direct_absorption_percent": 32.9}, "structure": {"cell": {"a": 4.525, "c": 5.492}, "sites": [["K", "1a", 0, 0, 0], ["Cr", "1d", "1/3", "2/3", 0.5], ["Al", "1f", "2/3", "1/3", 0.5], ["H", "6n", 0.4892, 0.5108, 0.2899]], "relaxed_in": "r²SCAN", "starting_structure": "a calculated one from the Alexandria database"}, "ground_state": {"method": "r²SCAN", "program": "dft", "energy_above_hull_meV_per_atom": 27, "magnetic_order": "antiferromagnetic"}, "notes_on_the_results": {"notes": ["Every transition is moved up by 1.11 eV, which makes the least direct gap 1.26 eV, as in HSE06. That is also its band gap.", "The transition across r²SCAN's least direct gap is weak: its Kane energy 2|p|²/m is 0.49 eV, as a mean over polarisations (0.74 across c and 0.00 along c). No transition at that point up to 3.0 eV higher has a mean Kane energy of 1 eV. But absorption is strong just above that gap, so the transition across the least direct gap doesn't describe the edge.", "Some polarisation reaches 1 per μm at 1.26 eV, and at 2.85 eV all of them do, a spread of 1.58 eV. By axis, it is first reached at 1.26 eV across c and 2.85 eV along c.", "Up to 8 eV, the mean ε₂, smoothed by 0.1 eV, has 5 peaks, of which the lowest in energy and the most prominent are 14 at 1.4 eV, 3.4 at 3.2 eV, 6.1 at 6.6 eV and 4.7 at 7.3 eV.", "Light of 589 nm lies above the direct gap, so the index there is the real part of a complex one, which we haven't tested and which can change fast with the wavelength. The mean index doesn't rise from 656 nm to 486, where it is 1.97 and 1.14, so it has no Abbe number.", "Sunlight (AM1.5G) offers 36.9 mA/cm² above the band gap of 1.26 eV, of which a film 500 nm thick on a mirror, with no reflection at its front, absorbs 36.9. With only the radiative loss of a perfect absorber with that gap, a film's efficiency would be 32.9%. That is as uncertain as the absorption near the edge.", "The shift exceeds the gap that it corrects, so the strength of the absorption near the edge is uncertain. Where that absorption is strong, the index is uncertain too, even at long wavelengths. In a magnet one shift for all transitions is crude, and those within an ion's own shell, which colour many such crystals, are missing.", "The remaining notes are on the crystal's structure and ground state.", "Calculated moments can open a gap as narrow as this crystal's in one that is really a metal, as r²SCAN's do in TaSe₂, though a real gap may also be wider."]}, "run_times": {"this_property": ["HSE06 single point with band energies (18 atoms, 50 k-points, bands at 4 k-points, spin-polarised): 23 s on 16 vCPUs (Intel Xeon).", "r²SCAN single point with independent-particle optics (18 atoms, 256 k-points, 89 bands, k·p interpolation between the k-points, spin-polarised): 53 s on 4 vCPUs (Intel Xeon).", "r²SCAN single point with independent-particle optics (18 atoms, 256 k-points, 1 k-point for the optics, 31 empty bands, spin-polarised): 80 s on 4 vCPUs (Intel Xeon).", "Together these used 15 vCPU-minutes."]}}